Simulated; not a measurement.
{"material": "amorphous B₂Ca₂O₅ on GaN", "family": "amorphous insulators on GaN and silicon carbide", "design": {"channel": "GaN", "host": "Ca", "guest": "B", "share": 0.5, "nitrogen": 0}, "what": "one periodic stack of amorphous B₂Ca₂O₅ and GaN(0001), with two interfaces", "formula": "Ca28Ga120B28H18N120O79", "method": "Quenched from the melt with the learned potential PET-MAD, and partly relaxed in r²SCAN with the channel's inner planes held. The barriers use this stack's line-up, HSE06 edges for the channel, and dielectric-dependent PBE0 edges for the vibrating glass. The channel is two mirrored halves, whose backs are capped with hydrogen and face each other across a gap.", "check_against_measurements": {"summary": "Barriers for holes were compared with 18 photoemission values from three groups, mostly of simple oxides on GaN. A change of insulator within one group's values was 0.63 eV off, against 1.03 eV for predicting no change, but among the metal oxides alone it was hardly better than predicting no change. Barriers for electrons failed the same check (1.6 eV off, no better than no change), and oxynitrides, the interface's own dipole and the other properties are unchecked.", "properties": {"barrier for holes": {"bar": "missed, with an error in a change of 0.63 eV, where 0.5 was allowed and predicting no change gives 1.03", "least_change_taken_as_resolved": "0.65 eV"}}, "failed": {"barrier for electrons": "an error in a change of 1.63 eV, against a bar of 0.50 and 1.60 for predicting no change"}}, "known_limit": "Against 12 measured cases on GaN and SiC, ten of this method's conduction edges were within about 0.8 eV, as often high as low. MgO's was about 3 eV too low, and that of an oxide of Al and Ti 1.5 eV too high. So a change in the barrier for electrons between insulators was no better than predicting none.", "caveats": ["By our own rule, a cell is partly crystallised if its cations' strongest Bragg peak is over half a perfect crystal's. Glassy ones have 0.15 to 0.4 of it, and some lie between.", "The hybrid's gaps of these glasses can miss those of real films by about 2 eV either way. Silica's is 9.9 eV against a measured 8.9 (Afanas'ev and Stesmans, 2000), and MgO's barriers on GaN are 2.3 eV for holes and 0.1 for electrons, against a measured 1.2 and 2.8 (Supardan and colleagues, 2019)."], "quench_ps": 13.8, "partly_crystallised": false, "strongest_bragg_peak_of_the_cations": 0.293, "barriers_ev": {"electrons": 2.908, "holes": 1.184}, "r2scan_gap_at_one_k_point_ev": 1.75, "largest_force_left_ev_angstrom": 0.088, "structure_from_learned_potential": {"lattice_angstrom": [[9.567, 5.524, 0.0], [-9.567, 5.524, 0.0], [0.0, 0.0, 51.388]], "sites_fractional": [["Ga", 0.9997, 0.497, 0.5445], ["Ga", 0.1617, 0.8282, 0.5457], ["Ga", 0.0053, 0.9994, 0.5491], ["Ga", 0.1722, 0.3321, 0.5492], ["Ga", 0.3326, 0.6695, 0.5442], ["Ga", 0.3516, 0.1707, 0.5454], ["Ga", 0.5088, 0.5054, 0.5457], ["Ga", 0.6681, 0.8269, 0.5466], ["Ga", 0.502, 0.0134, 0.5445], ["Ga", 0.6491, 0.318, 0.5457], ["Ga", 0.831, 0.6651, 0.544], ["Ga", 0.8323, 0.1624, 0.5463], ["N", 0.1637, 0.6645, 0.5317], ["N", 0.3281, 0.9934, 0.5334], ["N", 0.1765, 0.1671, 0.5356], ["N", 0.3376, 0.5026, 0.5349], ["N", 0.5037, 0.8407, 0.5356], ["N", 0.5012, 0.3416, 0.5313], ["N", 0.6674, 0.6673, 0.5313], ["N", 0.8357, 0.996, 0.5345], ["N", 0.6702, 0.1671, 0.5321], ["N", 0.8264, 0.4902, 0.5351], ["N", 0.0002, 0.8323, 0.5336], ["N", 0.0038, 0.3308, 0.5345], ["Ga", 0.1662, 0.6667, 0.4945], ["Ga", 0.332, 0.9988, 0.4951], ["Ga", 0.1676, 0.1667, 0.4968], ["Ga", 0.3336, 0.4991, 0.4961], ["Ga", 0.5015, 0.8347, 0.4959], ["Ga", 0.5001, 0.3348, 0.4944], ["Ga", 0.6662, 0.6666, 0.4945], ["Ga", 0.834, 0.999, 0.4963], ["Ga", 0.6679, 0.1671, 0.4947], ["Ga", 0.832, 0.4982, 0.4958], ["Ga", 0.0003, 0.8344, 0.4957], ["Ga", 0.001, 0.3326, 0.4961], ["N", 0.0, 0.5, 0.483], ["N", 0.1667, 0.8333, 0.483], ["N", 0.0, 0.0, 0.483], ["N", 0.1667, 0.3333, 0.483], ["N", 0.3333, 0.6667, 0.483], ["N", 0.3333, 0.1667, 0.483], ["N", 0.5, 0.5, 0.483], ["N", 0.6667, 0.8333, 0.483], ["N", 0.5, 0.0, 0.483], ["N", 0.6667, 0.3333, 0.483], ["N", 0.8333, 0.6667, 0.483], ["N", 0.8333, 0.1667, 0.483], ["Ga", 0.0, 0.5, 0.4449], ["Ga", 0.1667, 0.8333, 0.4449], ["Ga", 0.0, 0.0, 0.4449], ["Ga", 0.1667, 0.3333, 0.4449], ["Ga", 0.3333, 0.6667, 0.4449], ["Ga", 0.3333, 0.1667, 0.4449], ["Ga", 0.5, 0.5, 0.4449], ["Ga", 0.6667, 0.8333, 0.4449], ["Ga", 0.5, 0.0, 0.4449], ["Ga", 0.6667, 0.3333, 0.4449], ["Ga", 0.8333, 0.6667, 0.4449], ["Ga", 0.8333, 0.1667, 0.4449], ["N", 0.1667, 0.6667, 0.4325], ["N", 0.3333, 1.0, 0.4325], ["N", 0.1667, 0.1667, 0.4325], ["N", 0.3333, 0.5, 0.4325], ["N", 0.5, 0.8333, 0.4325], ["N", 0.5, 0.3333, 0.4325], ["N", 0.6667, 0.6667, 0.4325], ["N", 0.8333, 1.0, 0.4325], ["N", 0.6667, 0.1667, 0.4325], ["N", 0.8333, 0.5, 0.4325], ["N", 0.0, 0.8333, 0.4325], ["N", 1.0, 0.3333, 0.4325], ["Ga", 0.1667, 0.6667, 0.3944], ["Ga", 0.3333, 1.0, 0.3944], ["Ga", 0.1667, 0.1667, 0.3944], ["Ga", 0.3333, 0.5, 0.3944], ["Ga", 0.5, 0.8333, 0.3944], ["Ga", 0.5, 0.3333, 0.3944], ["Ga", 0.6667, 0.6667, 0.3944], ["Ga", 0.8333, 1.0, 0.3944], ["Ga", 0.6667, 0.1667, 0.3944], ["Ga", 0.8333, 0.5, 0.3944], ["Ga", 0.0, 0.8333, 0.3944], ["Ga", 1.0, 0.3333, 0.3944], ["N", 0.0, 0.5, 0.3819], ["N", 0.1667, 0.8333, 0.3819], ["N", 0.0, 0.0, 0.3819], ["N", 0.1667, 0.3333, 0.3819], ["N", 0.3333, 0.6667, 0.3819], ["N", 0.3333, 0.1667, 0.3819], ["N", 0.5, 0.5, 0.3819], ["N", 0.6667, 0.8333, 0.3819], ["N", 0.5, 0.0, 0.3819], ["N", 0.6667, 0.3333, 0.3819], ["N", 0.8333, 0.6667, 0.3819], ["N", 0.8333, 0.1667, 0.3819], ["Ga", 0.0, 0.5, 0.3438], ["Ga", 0.1667, 0.8333, 0.3438], ["Ga", 0.0, 0.0, 0.3438], ["Ga", 0.1667, 0.3333, 0.3438], ["Ga", 0.3333, 0.6667, 0.3438], ["Ga", 0.3333, 0.1667, 0.3438], ["Ga", 0.5, 0.5, 0.3438], ["Ga", 0.6667, 0.8333, 0.3438], ["Ga", 0.5, 0.0, 0.3438], ["Ga", 0.6667, 0.3333, 0.3438], ["Ga", 0.8333, 0.6667, 0.3438], ["Ga", 0.8333, 0.1667, 0.3438], ["N", 0.1667, 0.6667, 0.3314], ["N", 0.3333, 1.0, 0.3314], ["N", 0.1667, 0.1667, 0.3314], ["N", 0.3333, 0.5, 0.3314], ["N", 0.5, 0.8333, 0.3314], ["N", 0.5, 0.3333, 0.3314], ["N", 0.6667, 0.6667, 0.3314], ["N", 0.8333, 1.0, 0.3314], ["N", 0.6667, 0.1667, 0.3314], ["N", 0.8333, 0.5, 0.3314], ["N", 0.0, 0.8333, 0.3314], ["N", 1.0, 0.3333, 0.3314], ["H", 0.3333, 1.0, 0.3115], ["H", 0.1667, 0.1667, 0.3115], ["H", 0.3333, 0.5, 0.3115], ["H", 0.5, 0.8333, 0.3115], ["H", 0.6667, 0.6667, 0.3115], ["H", 0.6667, 0.1667, 0.3115], ["H", 0.8333, 0.5, 0.3115], ["H", 0.0, 0.8333, 0.3115], ["H", 1.0, 0.3333, 0.3115], ["Ga", 0.9931, 0.4928, 0.0004], ["Ga", 0.1607, 0.8315, 0.9989], ["Ga", 0.9988, 0.9975, 0.0017], ["Ga", 0.1656, 0.331, 0.0016], ["Ga", 0.3355, 0.6662, 0.0003], ["Ga", 0.3263, 0.1679, 0.998], ["Ga", 0.4981, 0.5041, 0.0001], ["Ga", 0.669, 0.8325, 0.0006], ["Ga", 0.4911, 0.9899, 0.9984], ["Ga", 0.669, 0.3348, 0.9985], ["Ga", 0.8359, 0.6653, 0.0025], ["Ga", 0.8323, 0.1626, 0.9999], ["N", 0.1652, 0.6644, 0.0106], ["N", 0.3288, 0.0009, 0.0109], ["N", 0.1638, 0.1644, 0.0135], ["N", 0.331, 0.4997, 0.0131], ["N", 0.5014, 0.8309, 0.0126], ["N", 0.4984, 0.3337, 0.0101], ["N", 0.6679, 0.6659, 0.0129], ["N", 0.8319, 0.9985, 0.014], ["N", 0.6612, 0.161, 0.0103], ["N", 0.8316, 0.497, 0.0139], ["N", 1.0, 0.8334, 0.0139], ["N", 0.9977, 0.329, 0.0129], ["Ga", 0.1664, 0.6665, 0.0498], ["Ga", 0.3326, 0.0005, 0.0495], ["Ga", 0.1666, 0.1661, 0.0509], ["Ga", 0.3332, 0.5003, 0.0508], ["Ga", 0.5008, 0.8336, 0.0505], ["Ga", 0.4998, 0.3331, 0.0494], ["Ga", 0.6669, 0.667, 0.0507], ["Ga", 0.8333, 0.0, 0.0511], ["Ga", 0.6658, 0.1657, 0.0494], ["Ga", 0.8329, 0.4991, 0.051], ["Ga", 0.0005, 0.8338, 0.0512], ["Ga", 0.9995, 0.3324, 0.0507], ["N", 0.0, 0.5, 0.063], ["N", 0.1667, 0.8333, 0.063], ["N", 0.0, 0.0, 0.063], ["N", 0.1667, 0.3333, 0.063], ["N", 0.3333, 0.6667, 0.063], ["N", 0.3333, 0.1667, 0.063], ["N", 0.5, 0.5, 0.063], ["N", 0.6667, 0.8333, 0.063], ["N", 0.5, 0.0, 0.063], ["N", 0.6667, 0.3333, 0.063], ["N", 0.8333, 0.6667, 0.063], ["N", 0.8333, 0.1667, 0.063], ["Ga", 0.0, 0.5, 0.1011], ["Ga", 0.1667, 0.8333, 0.1011], ["Ga", 0.0, 0.0, 0.1011], ["Ga", 0.1667, 0.3333, 0.1011], ["Ga", 0.3333, 0.6667, 0.1011], ["Ga", 0.3333, 0.1667, 0.1011], ["Ga", 0.5, 0.5, 0.1011], ["Ga", 0.6667, 0.8333, 0.1011], ["Ga", 0.5, 0.0, 0.1011], ["Ga", 0.6667, 0.3333, 0.1011], ["Ga", 0.8333, 0.6667, 0.1011], ["Ga", 0.8333, 0.1667, 0.1011], ["N", 0.1667, 0.6667, 0.1135], ["N", 0.3333, 1.0, 0.1135], ["N", 0.1667, 0.1667, 0.1135], ["N", 0.3333, 0.5, 0.1135], ["N", 0.5, 0.8333, 0.1135], ["N", 0.5, 0.3333, 0.1135], ["N", 0.6667, 0.6667, 0.1135], ["N", 0.8333, 1.0, 0.1135], ["N", 0.6667, 0.1667, 0.1135], ["N", 0.8333, 0.5, 0.1135], ["N", 0.0, 0.8333, 0.1135], ["N", 1.0, 0.3333, 0.1135], ["Ga", 0.1667, 0.6667, 0.1516], ["Ga", 0.3333, 1.0, 0.1516], ["Ga", 0.1667, 0.1667, 0.1516], ["Ga", 0.3333, 0.5, 0.1516], ["Ga", 0.5, 0.8333, 0.1516], ["Ga", 0.5, 0.3333, 0.1516], ["Ga", 0.6667, 0.6667, 0.1516], ["Ga", 0.8333, 1.0, 0.1516], ["Ga", 0.6667, 0.1667, 0.1516], ["Ga", 0.8333, 0.5, 0.1516], ["Ga", 0.0, 0.8333, 0.1516], ["Ga", 1.0, 0.3333, 0.1516], ["N", 0.0, 0.5, 0.1641], ["N", 0.1667, 0.8333, 0.1641], ["N", 0.0, 0.0, 0.1641], ["N", 0.1667, 0.3333, 0.1641], ["N", 0.3333, 0.6667, 0.1641], ["N", 0.3333, 0.1667, 0.1641], ["N", 0.5, 0.5, 0.1641], ["N", 0.6667, 0.8333, 0.1641], ["N", 0.5, 0.0, 0.1641], ["N", 0.6667, 0.3333, 0.1641], ["N", 0.8333, 0.6667, 0.1641], ["N", 0.8333, 0.1667, 0.1641], ["Ga", 0.0, 0.5, 0.2022], ["Ga", 0.1667, 0.8333, 0.2022], ["Ga", 0.0, 0.0, 0.2022], ["Ga", 0.1667, 0.3333, 0.2022], ["Ga", 0.3333, 0.6667, 0.2022], ["Ga", 0.3333, 0.1667, 0.2022], ["Ga", 0.5, 0.5, 0.2022], ["Ga", 0.6667, 0.8333, 0.2022], ["Ga", 0.5, 0.0, 0.2022], ["Ga", 0.6667, 0.3333, 0.2022], ["Ga", 0.8333, 0.6667, 0.2022], ["Ga", 0.8333, 0.1667, 0.2022], ["N", 0.1667, 0.6667, 0.2146], ["N", 0.3333, 1.0, 0.2146], ["N", 0.1667, 0.1667, 0.2146], ["N", 0.3333, 0.5, 0.2146], ["N", 0.5, 0.8333, 0.2146], ["N", 0.5, 0.3333, 0.2146], ["N", 0.6667, 0.6667, 0.2146], ["N", 0.8333, 1.0, 0.2146], ["N", 0.6667, 0.1667, 0.2146], ["N", 0.8333, 0.5, 0.2146], ["N", 0.0, 0.8333, 0.2146], ["N", 1.0, 0.3333, 0.2146], ["H", 0.3333, 1.0, 0.2345], ["H", 0.1667, 0.1667, 0.2345], ["H", 0.3333, 0.5, 0.2345], ["H", 0.5, 0.8333, 0.2345], ["H", 0.6667, 0.6667, 0.2345], ["H", 0.6667, 0.1667, 0.2345], ["H", 0.8333, 0.5, 0.2345], ["H", 0.0, 0.8333, 0.2345], ["H", 1.0, 0.3333, 0.2345], ["O", 0.5395, 0.6577, 0.8682], ["O", 0.2932, 0.6687, 0.5797], ["O", 0.0753, 0.2048, 0.7259], ["O", 0.4929, 0.348, 0.7329], ["Ca", 0.1042, 0.9946, 0.7137], ["O", 0.1191, 0.9414, 0.6661], ["B", 0.5152, 0.0893, 0.8002], ["O", 0.5335, 0.6645, 0.7628], ["O", 0.8461, 0.3836, 0.9261], ["O", 0.2336, 0.1904, 0.8523], ["O", 0.1832, 0.3312, 0.966], ["Ca", 0.9111, 0.5538, 0.8972], ["O", 0.0282, 0.0701, 0.7809], ["O", 0.9337, 0.7581, 0.6894], ["O", 0.7159, 0.8681, 0.9644], ["O", 0.0159, 0.6768, 0.7544], ["O", 0.6648, 0.3843, 0.7991], ["Ca", 0.2335, 0.8517, 0.7686], ["Ca", 0.5123, 0.7652, 0.6622], ["Ca", 0.7072, 0.6809, 0.9375], ["O", 0.9926, 0.8818, 0.7532], ["B", 0.8208, 0.3695, 0.6365], ["O", 0.0302, 0.4093, 0.8401], ["O", 0.0098, 0.003, 0.584], ["O", 0.8065, 0.6652, 0.5789], ["O", 0.7938, 0.664, 0.7447], ["O", 0.9538, 0.3015, 0.7993], ["O", 0.2663, 0.5562, 0.8552], ["O", 0.9445, 0.551, 0.6973], ["Ca", 0.3728, 0.4465, 0.8398], ["B", 0.6792, 0.6551, 0.5892], ["O", 0.2837, 0.3771, 0.6722], ["B", 0.7758, 0.7609, 0.6355], ["O", 0.8557, 0.6656, 0.967], ["Ca", 0.6058, 0.4977, 0.7657], ["B", 0.9612, 0.1503, 0.7095], ["O", 0.5122, 0.8108, 0.7104], ["B", 0.4471, 0.622, 0.9508], ["Ca", 0.1683, 0.4918, 0.6607], ["O", 0.7096, 0.9905, 0.7535], ["B", 0.9785, 0.741, 0.9528], ["B", 0.9914, 0.8317, 0.6659], ["O", 0.7198, 0.6312, 0.8938], ["O", 0.1303, 0.9372, 0.7927], ["B", 0.127, 0.4949, 0.8596], ["O", 0.1459, 0.1954, 0.9287], ["Ca", 0.2229, 0.1678, 0.8074], ["O", 0.9645, 0.9867, 0.9656], ["B", 0.9299, 0.7288, 0.7513], ["O", 0.3432, 0.6231, 0.6371], ["Ca", 0.0066, 0.3034, 0.9364], ["O", 0.7029, 0.3552, 0.9635], ["B", 0.643, 0.4032, 0.8618], ["O", 0.2148, 0.0231, 0.8874], ["Ca", 0.9253, 0.6294, 0.6096], ["O", 0.6989, 0.6518, 0.6184], ["B", 0.2049, 0.2332, 0.9524], ["Ca", 0.8147, 0.9839, 0.6017], ["O", 0.7322, 0.5221, 0.6837], ["O", 0.9638, 0.7493, 0.9268], ["Ca", 0.3034, 0.363, 0.7151], ["O", 0.1558, 0.7839, 0.5817], ["B", 0.87, 0.6117, 0.6908], ["O", 0.3515, 0.3407, 0.6296], ["B", 0.6266, 0.6382, 0.8805], ["O", 0.9041, 0.0118, 0.7014], ["Ca", 0.5151, 0.9891, 0.7348], ["B", 0.061, 0.3528, 0.8169], ["O", 0.4555, 0.1689, 0.8098], ["O", 0.3271, 0.1724, 0.7053], ["O", 0.1101, 0.8153, 0.964], ["Ca", 0.9795, 0.3254, 0.6022], ["Ca", 0.8292, 0.0765, 0.6639], ["O", 0.0832, 0.519, 0.8831], ["B", 0.378, 0.8146, 0.9493], ["O", 0.0409, 0.5384, 0.5813], ["O", 0.3331, 0.7982, 0.9255], ["O", 0.4991, 0.1877, 0.5703], ["O", 0.9546, 0.4401, 0.9661], ["B", 0.2263, 0.1084, 0.8701], ["O", 0.5209, 0.4349, 0.6624], ["B", 0.1686, 0.6663, 0.5817], ["Ca", 0.1382, 0.6664, 0.7208], ["Ca", 0.7158, 0.8156, 0.7271], ["O", 0.4268, 0.927, 0.9653], ["O", 0.9052, 0.7707, 0.6435], ["O", 0.5525, 0.5172, 0.5817], ["Ca", 0.3721, 0.5359, 0.6028], ["O", 0.742, 0.8572, 0.6423], ["Ca", 0.3559, 0.0172, 0.6807], ["B", 0.598, 0.1299, 0.6509], ["O", 0.9025, 0.2275, 0.7007], ["B", 0.3891, 0.6898, 0.7098], ["O", 0.8054, 0.1543, 0.5808], ["O", 0.5459, 0.1823, 0.7112], ["B", 0.4181, 0.6657, 0.7547], ["O", 0.4761, 0.6377, 0.9256], ["O", 0.5063, 0.562, 0.966], ["O", 0.2791, 0.1721, 0.9631], ["B", 0.6156, 0.5412, 0.6786], ["O", 0.4619, 0.0152, 0.7777], ["O", 0.3673, 0.7429, 0.7655], ["Ca", 0.7894, 0.3095, 0.8229], ["O", 0.1777, 0.346, 0.8148], ["O", 0.2687, 0.8973, 0.7223], ["O", 0.8488, 0.1217, 0.9642], ["B", 0.8431, 0.9927, 0.9638], ["B", 0.3798, 0.3852, 0.6551], ["O", 0.4445, 0.3741, 0.8023], ["O", 0.9643, 0.1603, 0.6295], ["B", 0.4577, 0.2355, 0.7173], ["Ca", 0.9239, 0.1702, 0.7635], ["O", 0.179, 0.3384, 0.5847], ["Ca", 0.5812, 0.8893, 0.7874], ["O", 0.743, 0.2487, 0.6526], ["O", 0.6188, 0.0832, 0.8133], ["O", 0.2924, 0.6563, 0.6909], ["Ca", 0.5352, 0.3215, 0.6129], ["O", 0.3479, 0.5917, 0.7309], ["O", 0.3725, 0.6836, 0.9631], ["O", 0.6557, 0.7718, 0.5818], ["O", 0.7631, 0.4151, 0.8623], ["O", 0.7612, 0.3977, 0.6162], ["B", 0.0474, 0.961, 0.7767], ["B", 0.8284, 0.3944, 0.9519], ["Ca", 0.7676, 0.3255, 0.6964], ["Ca", 0.3473, 0.6665, 0.8936], ["O", 0.9608, 0.449, 0.6404], ["O", 0.6052, 0.6473, 0.6877], ["O", 0.4938, 0.1493, 0.6432], ["Ca", 0.1449, 0.1565, 0.6145], ["B", 0.5264, 0.3143, 0.8045], ["O", 0.5852, 0.0111, 0.6615], ["Ca", 0.1625, 0.989, 0.93], ["O", 0.5249, 0.3912, 0.8609]]}, "structure_after_r2scan": {"lattice_angstrom": [[9.567, 5.524, 0.0], [-9.567, 5.524, 0.0], [0.0, 0.0, 51.388]], "sites_fractional": [["Ga", 0.9992, 0.4985, 0.5449], ["Ga", 0.1627, 0.8306, 0.5459], ["Ga", 0.0048, 0.0012, 0.5494], ["Ga", 0.171, 0.3327, 0.5495], ["Ga", 0.331, 0.6674, 0.5445], ["Ga", 0.3533, 0.1749, 0.5464], ["Ga", 0.5077, 0.5065, 0.5459], ["Ga", 0.67, 0.8279, 0.5463], ["Ga", 0.5012, 0.005, 0.5425], ["Ga", 0.6458, 0.3188, 0.5467], ["Ga", 0.8304, 0.6653, 0.5448], ["Ga", 0.8314, 0.1647, 0.5465], ["N", 0.1641, 0.6661, 0.5319], ["N", 0.3305, 0.9967, 0.5339], ["N", 0.1765, 0.168, 0.5358], ["N", 0.3361, 0.5022, 0.5347], ["N", 0.5027, 0.836, 0.5349], ["N", 0.5011, 0.3437, 0.531], ["N", 0.668, 0.6676, 0.5314], ["N", 0.8354, 0.9985, 0.5344], ["N", 0.6664, 0.1672, 0.5325], ["N", 0.8257, 0.4905, 0.5354], ["N", 0.9999, 0.833, 0.534], ["N", 0.0031, 0.3325, 0.5346], ["Ga", 0.1661, 0.6667, 0.4947], ["Ga", 0.3317, 0.9996, 0.4952], ["Ga", 0.168, 0.1671, 0.4971], ["Ga", 0.3335, 0.4988, 0.4963], ["Ga", 0.5011, 0.8333, 0.4955], ["Ga", 0.5002, 0.3352, 0.4944], ["Ga", 0.6663, 0.6663, 0.4947], ["Ga", 0.8342, 0.9995, 0.4964], ["Ga", 0.6681, 0.168, 0.4948], ["Ga", 0.8316, 0.4982, 0.4962], ["Ga", 0.9999, 0.8343, 0.496], ["Ga", 0.0012, 0.3331, 0.4963], ["N", 0.0, 0.5, 0.483], ["N", 0.1667, 0.8333, 0.483], ["N", 0.0, 0.0, 0.483], ["N", 0.1667, 0.3333, 0.483], ["N", 0.3333, 0.6667, 0.483], ["N", 0.3333, 0.1667, 0.483], ["N", 0.5, 0.5, 0.483], ["N", 0.6667, 0.8333, 0.483], ["N", 0.5, 0.0, 0.483], ["N", 0.6667, 0.3333, 0.483], ["N", 0.8333, 0.6667, 0.483], ["N", 0.8333, 0.1667, 0.483], ["Ga", 0.0, 0.5, 0.4449], ["Ga", 0.1667, 0.8333, 0.4449], ["Ga", 0.0, 0.0, 0.4449], ["Ga", 0.1667, 0.3333, 0.4449], ["Ga", 0.3333, 0.6667, 0.4449], ["Ga", 0.3333, 0.1667, 0.4449], ["Ga", 0.5, 0.5, 0.4449], ["Ga", 0.6667, 0.8333, 0.4449], ["Ga", 0.5, 0.0, 0.4449], ["Ga", 0.6667, 0.3333, 0.4449], ["Ga", 0.8333, 0.6667, 0.4449], ["Ga", 0.8333, 0.1667, 0.4449], ["N", 0.1667, 0.6667, 0.4325], ["N", 0.3333, 1.0, 0.4325], ["N", 0.1667, 0.1667, 0.4325], ["N", 0.3333, 0.5, 0.4325], ["N", 0.5, 0.8333, 0.4325], ["N", 0.5, 0.3333, 0.4325], ["N", 0.6667, 0.6667, 0.4325], ["N", 0.8333, 1.0, 0.4325], ["N", 0.6667, 0.1667, 0.4325], ["N", 0.8333, 0.5, 0.4325], ["N", 0.0, 0.8333, 0.4325], ["N", 1.0, 0.3333, 0.4325], ["Ga", 0.1667, 0.6667, 0.3944], ["Ga", 0.3333, 1.0, 0.3944], ["Ga", 0.1667, 0.1667, 0.3944], ["Ga", 0.3333, 0.5, 0.3944], ["Ga", 0.5, 0.8333, 0.3944], ["Ga", 0.5, 0.3333, 0.3944], ["Ga", 0.6667, 0.6667, 0.3944], ["Ga", 0.8333, 1.0, 0.3944], ["Ga", 0.6667, 0.1667, 0.3944], ["Ga", 0.8333, 0.5, 0.3944], ["Ga", 0.0, 0.8333, 0.3944], ["Ga", 1.0, 0.3333, 0.3944], ["N", 0.0, 0.5, 0.3819], ["N", 0.1667, 0.8333, 0.3819], ["N", 0.0, 0.0, 0.3819], ["N", 0.1667, 0.3333, 0.3819], ["N", 0.3333, 0.6667, 0.3819], ["N", 0.3333, 0.1667, 0.3819], ["N", 0.5, 0.5, 0.3819], ["N", 0.6667, 0.8333, 0.3819], ["N", 0.5, 0.0, 0.3819], ["N", 0.6667, 0.3333, 0.3819], ["N", 0.8333, 0.6667, 0.3819], ["N", 0.8333, 0.1667, 0.3819], ["Ga", 0.0, 0.5, 0.3438], ["Ga", 0.1667, 0.8333, 0.3438], ["Ga", 0.0, 0.0, 0.3438], ["Ga", 0.1667, 0.3333, 0.3438], ["Ga", 0.3333, 0.6667, 0.3438], ["Ga", 0.3333, 0.1667, 0.3438], ["Ga", 0.5, 0.5, 0.3438], ["Ga", 0.6667, 0.8333, 0.3438], ["Ga", 0.5, 0.0, 0.3438], ["Ga", 0.6667, 0.3333, 0.3438], ["Ga", 0.8333, 0.6667, 0.3438], ["Ga", 0.8333, 0.1667, 0.3438], ["N", 0.1667, 0.6667, 0.3314], ["N", 0.3333, 1.0, 0.3314], ["N", 0.1667, 0.1667, 0.3314], ["N", 0.3333, 0.5, 0.3314], ["N", 0.5, 0.8333, 0.3314], ["N", 0.5, 0.3333, 0.3314], ["N", 0.6667, 0.6667, 0.3314], ["N", 0.8333, 1.0, 0.3314], ["N", 0.6667, 0.1667, 0.3314], ["N", 0.8333, 0.5, 0.3314], ["N", 0.0, 0.8333, 0.3314], ["N", 1.0, 0.3333, 0.3314], ["H", 0.3333, 1.0, 0.3115], ["H", 0.1667, 0.1667, 0.3115], ["H", 0.3333, 0.5, 0.3115], ["H", 0.5, 0.8333, 0.3115], ["H", 0.6667, 0.6667, 0.3115], ["H", 0.6667, 0.1667, 0.3115], ["H", 0.8333, 0.5, 0.3115], ["H", 0.0, 0.8333, 0.3115], ["H", 1.0, 0.3333, 0.3115], ["Ga", 0.9947, 0.4942, 0.0003], ["Ga", 0.1616, 0.8336, 0.9991], ["Ga", 0.9992, 0.9986, 0.0019], ["Ga", 0.1665, 0.3315, 0.0012], ["Ga", 0.336, 0.6679, 0.0003], ["Ga", 0.3272, 0.1686, 0.998], ["Ga", 0.499, 0.5062, 0.9996], ["Ga", 0.6696, 0.8344, 0.0007], ["Ga", 0.4924, 0.992, 0.9986], ["Ga", 0.6708, 0.3367, 0.9981], ["Ga", 0.8374, 0.6669, 0.0019], ["Ga", 0.8332, 0.1644, 1.0], ["N", 0.1662, 0.666, 0.0107], ["N", 0.33, 0.0021, 0.0111], ["N", 0.1649, 0.1654, 0.0135], ["N", 0.3318, 0.5011, 0.0129], ["N", 0.5019, 0.8322, 0.0127], ["N", 0.4999, 0.3358, 0.0098], ["N", 0.669, 0.6674, 0.0125], ["N", 0.8324, 0.0001, 0.0141], ["N", 0.6623, 0.1628, 0.0103], ["N", 0.833, 0.4988, 0.0136], ["N", 0.0005, 0.8345, 0.014], ["N", 0.9991, 0.3301, 0.0129], ["Ga", 0.1664, 0.6667, 0.0498], ["Ga", 0.3326, 0.0007, 0.0496], ["Ga", 0.1667, 0.1663, 0.0508], ["Ga", 0.3332, 0.5003, 0.0507], ["Ga", 0.5008, 0.8337, 0.0505], ["Ga", 0.5001, 0.3335, 0.0493], ["Ga", 0.6672, 0.6671, 0.0505], ["Ga", 0.8333, 0.0002, 0.0512], ["Ga", 0.6659, 0.1659, 0.0494], ["Ga", 0.8331, 0.4995, 0.0509], ["Ga", 0.0004, 0.8338, 0.0512], ["Ga", 0.9997, 0.3325, 0.0506], ["N", 0.0, 0.5, 0.063], ["N", 0.1667, 0.8333, 0.063], ["N", 0.0, 0.0, 0.063], ["N", 0.1667, 0.3333, 0.063], ["N", 0.3333, 0.6667, 0.063], ["N", 0.3333, 0.1667, 0.063], ["N", 0.5, 0.5, 0.063], ["N", 0.6667, 0.8333, 0.063], ["N", 0.5, 0.0, 0.063], ["N", 0.6667, 0.3333, 0.063], ["N", 0.8333, 0.6667, 0.063], ["N", 0.8333, 0.1667, 0.063], ["Ga", 0.0, 0.5, 0.1011], ["Ga", 0.1667, 0.8333, 0.1011], ["Ga", 0.0, 0.0, 0.1011], ["Ga", 0.1667, 0.3333, 0.1011], ["Ga", 0.3333, 0.6667, 0.1011], ["Ga", 0.3333, 0.1667, 0.1011], ["Ga", 0.5, 0.5, 0.1011], ["Ga", 0.6667, 0.8333, 0.1011], ["Ga", 0.5, 0.0, 0.1011], ["Ga", 0.6667, 0.3333, 0.1011], ["Ga", 0.8333, 0.6667, 0.1011], ["Ga", 0.8333, 0.1667, 0.1011], ["N", 0.1667, 0.6667, 0.1135], ["N", 0.3333, 1.0, 0.1135], ["N", 0.1667, 0.1667, 0.1135], ["N", 0.3333, 0.5, 0.1135], ["N", 0.5, 0.8333, 0.1135], ["N", 0.5, 0.3333, 0.1135], ["N", 0.6667, 0.6667, 0.1135], ["N", 0.8333, 1.0, 0.1135], ["N", 0.6667, 0.1667, 0.1135], ["N", 0.8333, 0.5, 0.1135], ["N", 0.0, 0.8333, 0.1135], ["N", 1.0, 0.3333, 0.1135], ["Ga", 0.1667, 0.6667, 0.1516], ["Ga", 0.3333, 1.0, 0.1516], ["Ga", 0.1667, 0.1667, 0.1516], ["Ga", 0.3333, 0.5, 0.1516], ["Ga", 0.5, 0.8333, 0.1516], ["Ga", 0.5, 0.3333, 0.1516], ["Ga", 0.6667, 0.6667, 0.1516], ["Ga", 0.8333, 1.0, 0.1516], ["Ga", 0.6667, 0.1667, 0.1516], ["Ga", 0.8333, 0.5, 0.1516], ["Ga", 0.0, 0.8333, 0.1516], ["Ga", 1.0, 0.3333, 0.1516], ["N", 0.0, 0.5, 0.1641], ["N", 0.1667, 0.8333, 0.1641], ["N", 0.0, 0.0, 0.1641], ["N", 0.1667, 0.3333, 0.1641], ["N", 0.3333, 0.6667, 0.1641], ["N", 0.3333, 0.1667, 0.1641], ["N", 0.5, 0.5, 0.1641], ["N", 0.6667, 0.8333, 0.1641], ["N", 0.5, 0.0, 0.1641], ["N", 0.6667, 0.3333, 0.1641], ["N", 0.8333, 0.6667, 0.1641], ["N", 0.8333, 0.1667, 0.1641], ["Ga", 0.0, 0.5, 0.2022], ["Ga", 0.1667, 0.8333, 0.2022], ["Ga", 0.0, 0.0, 0.2022], ["Ga", 0.1667, 0.3333, 0.2022], ["Ga", 0.3333, 0.6667, 0.2022], ["Ga", 0.3333, 0.1667, 0.2022], ["Ga", 0.5, 0.5, 0.2022], ["Ga", 0.6667, 0.8333, 0.2022], ["Ga", 0.5, 0.0, 0.2022], ["Ga", 0.6667, 0.3333, 0.2022], ["Ga", 0.8333, 0.6667, 0.2022], ["Ga", 0.8333, 0.1667, 0.2022], ["N", 0.1667, 0.6667, 0.2146], ["N", 0.3333, 1.0, 0.2146], ["N", 0.1667, 0.1667, 0.2146], ["N", 0.3333, 0.5, 0.2146], ["N", 0.5, 0.8333, 0.2146], ["N", 0.5, 0.3333, 0.2146], ["N", 0.6667, 0.6667, 0.2146], ["N", 0.8333, 1.0, 0.2146], ["N", 0.6667, 0.1667, 0.2146], ["N", 0.8333, 0.5, 0.2146], ["N", 0.0, 0.8333, 0.2146], ["N", 1.0, 0.3333, 0.2146], ["H", 0.3333, 1.0, 0.2345], ["H", 0.1667, 0.1667, 0.2345], ["H", 0.3333, 0.5, 0.2345], ["H", 0.5, 0.8333, 0.2345], ["H", 0.6667, 0.6667, 0.2345], ["H", 0.6667, 0.1667, 0.2345], ["H", 0.8333, 0.5, 0.2345], ["H", 0.0, 0.8333, 0.2345], ["H", 1.0, 0.3333, 0.2345], ["O", 0.5455, 0.6742, 0.8688], ["O", 0.2933, 0.6699, 0.58], ["O", 0.0808, 0.2243, 0.7263], ["O", 0.4988, 0.3674, 0.7328], ["Ca", 0.106, 0.0129, 0.7134], ["O", 0.1142, 0.9572, 0.6656], ["B", 0.5293, 0.1234, 0.7976], ["O", 0.5754, 0.7187, 0.7695], ["O", 0.8533, 0.3899, 0.9258], ["O", 0.2432, 0.2039, 0.851], ["O", 0.1826, 0.3277, 0.9656], ["Ca", 0.9135, 0.5637, 0.8974], ["O", 0.0058, 0.0764, 0.7838], ["O", 0.9285, 0.7715, 0.6887], ["O", 0.7151, 0.8718, 0.9646], ["O", 0.0288, 0.7139, 0.7533], ["O", 0.6689, 0.4148, 0.7976], ["Ca", 0.2504, 0.8752, 0.7681], ["Ca", 0.5013, 0.7644, 0.6651], ["Ca", 0.7118, 0.691, 0.9375], ["O", 0.9745, 0.9018, 0.7523], ["B", 0.8182, 0.3724, 0.6369], ["O", 0.0382, 0.4395, 0.8387], ["O", 0.0069, 0.0066, 0.5842], ["O", 0.8021, 0.6621, 0.5796], ["O", 0.7978, 0.6753, 0.7422], ["O", 0.9706, 0.3459, 0.7966], ["O", 0.2724, 0.5722, 0.8552], ["O", 0.946, 0.5683, 0.6968], ["Ca", 0.3784, 0.465, 0.8393], ["B", 0.6763, 0.6591, 0.5895], ["O", 0.2714, 0.3625, 0.6715], ["B", 0.7692, 0.7677, 0.6359], ["O", 0.8597, 0.6713, 0.9664], ["Ca", 0.6075, 0.5245, 0.7647], ["B", 0.9722, 0.1741, 0.7086], ["O", 0.509, 0.8105, 0.7117], ["B", 0.4497, 0.6302, 0.9505], ["Ca", 0.1533, 0.4788, 0.6648], ["O", 0.7246, 0.0273, 0.7503], ["B", 0.984, 0.7494, 0.9526], ["B", 0.9871, 0.8456, 0.6655], ["O", 0.722, 0.6403, 0.8942], ["O", 0.1452, 0.9732, 0.7871], ["B", 0.1333, 0.5183, 0.8588], ["O", 0.1465, 0.1903, 0.9285], ["Ca", 0.2244, 0.189, 0.806], ["O", 0.9633, 0.9884, 0.9661], ["B", 0.9315, 0.7517, 0.7498], ["O", 0.3264, 0.6193, 0.6404], ["Ca", 0.0098, 0.3035, 0.9364], ["O", 0.708, 0.3577, 0.9633], ["B", 0.646, 0.418, 0.8617], ["O", 0.2428, 0.0474, 0.8866], ["Ca", 0.9231, 0.6325, 0.6111], ["O", 0.6928, 0.658, 0.6188], ["B", 0.2044, 0.2289, 0.9521], ["Ca", 0.8119, 0.9894, 0.6022], ["O", 0.7313, 0.5315, 0.6826], ["O", 0.9724, 0.7604, 0.9265], ["Ca", 0.3113, 0.3848, 0.7147], ["O", 0.1582, 0.7879, 0.5818], ["B", 0.8673, 0.625, 0.6902], ["O", 0.3492, 0.3423, 0.629], ["B", 0.6305, 0.6512, 0.881], ["O", 0.9096, 0.0336, 0.7014], ["Ca", 0.521, 0.0038, 0.7324], ["B", 0.0706, 0.3842, 0.8155], ["O", 0.4613, 0.1952, 0.8069], ["O", 0.3283, 0.187, 0.7068], ["O", 0.1146, 0.8215, 0.9642], ["Ca", 0.9794, 0.331, 0.6031], ["Ca", 0.8269, 0.085, 0.664], ["O", 0.0899, 0.5445, 0.8821], ["B", 0.3772, 0.8189, 0.9497], ["O", 0.0404, 0.5424, 0.5815], ["O", 0.3273, 0.8041, 0.9261], ["O", 0.4969, 0.2074, 0.5722], ["O", 0.9598, 0.4427, 0.966], ["B", 0.2455, 0.128, 0.8692], ["O", 0.5134, 0.4286, 0.6628], ["B", 0.1693, 0.6695, 0.582], ["Ca", 0.1406, 0.6846, 0.7197], ["Ca", 0.7341, 0.8469, 0.7288], ["O", 0.4299, 0.9328, 0.9653], ["O", 0.9025, 0.7841, 0.6429], ["O", 0.5467, 0.5254, 0.5819], ["Ca", 0.3659, 0.5378, 0.6056], ["O", 0.7315, 0.8606, 0.6431], ["Ca", 0.3563, 0.038, 0.6803], ["B", 0.5949, 0.1333, 0.6519], ["O", 0.926, 0.2579, 0.6975], ["B", 0.3994, 0.68, 0.7154], ["O", 0.8057, 0.1609, 0.5809], ["O", 0.5504, 0.2018, 0.7105], ["B", 0.4529, 0.6975, 0.7595], ["O", 0.482, 0.652, 0.9254], ["O", 0.5068, 0.5672, 0.9655], ["O", 0.281, 0.1703, 0.963], ["B", 0.6074, 0.5396, 0.6784], ["O", 0.477, 0.0444, 0.7756], ["O", 0.3907, 0.7719, 0.766], ["Ca", 0.8049, 0.3517, 0.8204], ["O", 0.1819, 0.3673, 0.8143], ["O", 0.2766, 0.9115, 0.7202], ["O", 0.8495, 0.125, 0.9643], ["B", 0.8434, 0.9959, 0.9641], ["B", 0.3727, 0.3792, 0.6551], ["O", 0.446, 0.3983, 0.8013], ["O", 0.9613, 0.1638, 0.6295], ["B", 0.4621, 0.2533, 0.7176], ["Ca", 0.9365, 0.2012, 0.7628], ["O", 0.1769, 0.3414, 0.5849], ["Ca", 0.6101, 0.936, 0.7864], ["O", 0.7401, 0.2508, 0.6527], ["O", 0.6387, 0.1278, 0.8105], ["O", 0.2864, 0.615, 0.6993], ["Ca", 0.5335, 0.3247, 0.6132], ["O", 0.3942, 0.6017, 0.7379], ["O", 0.3728, 0.6889, 0.963], ["O", 0.6618, 0.7807, 0.5814], ["O", 0.7662, 0.4299, 0.8618], ["O", 0.7601, 0.4025, 0.6167], ["B", 0.0408, 0.9827, 0.7754], ["B", 0.8343, 0.3984, 0.9516], ["Ca", 0.7732, 0.3405, 0.696], ["Ca", 0.3511, 0.6822, 0.8934], ["O", 0.9579, 0.4519, 0.6412], ["O", 0.5891, 0.6404, 0.6877], ["O", 0.4918, 0.1508, 0.6427], ["Ca", 0.1417, 0.1563, 0.6156], ["B", 0.53, 0.3407, 0.8028], ["O", 0.58, 0.0176, 0.6644], ["Ca", 0.1852, 0.9929, 0.929], ["O", 0.5291, 0.4088, 0.8611]]}, "definitions": "The barrier for holes is the channel's valence edge less the insulator's, and that for electrons is the insulator's conduction edge less the channel's. By our own rule, the glass's valence edge passes over one filled level for every 20 anions, which in oxides usually puts it 0.2 to 0.7 eV under the highest, and with nitrogen can put it further. Its conduction edge passes over up to as many empty levels that are spread over fewer than ten atoms.", "run_times": ["r²SCAN and HSE06 on the channel's crystal (4 atoms): 11 s on 16 vCPUs (Intel Xeon).", "melt, quench and vibrations of the glass with PET-MAD, 6 runs (126 atoms): 2,785 to 2,914 s each on 4 vCPUs (AMD EPYC).", "r²SCAN relaxation of the glass in the DFT code, 6 runs (126 atoms): 351 to 1,269 s each on 16 vCPUs (AMD EPYC).", "levels of the glass in the DFT code, once with HSE06 and twice with dielectric-dependent PBE0, 6 runs (126 atoms): 346 to 601 s each on 16 vCPUs (AMD EPYC, Intel Xeon).", "melt and quench of the insulator on the channel with PET-MAD, 10 runs (303 atoms): 808 to 1,700 s each on 16 vCPUs (AMD EPYC, Intel Xeon).", "r²SCAN relaxation of the stack in the DFT code, 10 runs (393 atoms): 502 to 1,156 s each on 16 vCPUs (AMD EPYC, Intel Xeon)."]}